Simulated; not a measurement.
{"property": "binding of a point defect to a dislocation", "host": "SiC", "host_structure": "zinc-blende", "dislocation": "30° Shockley partial", "burgers_vector": "1/6⟨112⟩, 1.78 Å long", "line": "⟨110⟩", "glide_plane": "{111}", "core": "C core", "form": "glide set, with its core atoms paired along the line", "defect": "interstitial O", "series": ["Interstitials at the 30° Shockley partial (C core) in 3C-SiC, by defect", "Interstitial O at the dislocations of 3C-SiC, by dislocation"], "definition": "The defect's energy in the perfect crystal less that at its best place found at the core, each over the same cell without it, so that a positive value means attraction. The defect is defined by the atoms added and removed, and may take any shape. The main value has the Fermi level at the middle of each method's own gap, and on each side the charge that HSE06 makes stable there, among those found. The cores' own bands keep their filling.", "cell": "A periodic cell of 576 atoms, 12.3 Å long along the line, has two straight dislocations of opposite sign, joined by a ribbon of intrinsic stacking fault. Each lies 15 Å from the nearest other, and the cell was strained to cancel its mean stress, except along the line. The two cores are chemically unlike. One dislocation takes the defect.", "method": "Plane-wave PAW DFT in our DFT code, at 0 K, with no vibrations or spin–orbit coupling. Every run has a cutoff of 330 eV (the middle of its fade, and below the program's default for many elements) and Gaussian smearing of 0.01 eV. r²SCAN relaxed the structures, at its own lattice. The values in HSE06 and a dielectric-dependent r²SCAN hybrid (15.3% exact exchange, which is 1/ε∞ in r²SCAN) are single points on those. Each supercell's energy follows our DFT code's search for lower electronic states, magnetic ones included. The reference is a perfect supercell of 576 atoms with the same length along the line. Forces are under 0.02 eV/Å, at the k-point (¼, ¼, ¼). Charged cells have Kumagai and Oba's correction, with r²SCAN's static permittivity (a mean of 9.8), and the two cells are aligned by the potential at the atoms farthest from the cores. A charge counts only where our own test finds its carriers bound to the defect, and not spread through the cell or along a core. A carrier that only a hybrid's own relaxation would trap is missed.", "search": "At the core the learned potential PET-MAD made 96 relaxations, from unlike hollows and other places and from random leaps. At each charge of the main search another learned potential relaxed 76 starts. In 216 more in all, the interstitial had changed places with a near atom. DFT relaxed 26 structures: the lowest of those, and at other charges its own lowest and some with a bond opened. The perfect crystal was searched likewise, with 15 in DFT.", "known_errors": "This kind of calculation missed its small check against measurements. In Si, r²SCAN binds neutral O 44% and neutral B 90% more strongly than measured, and neutral Au 53% more weakly, though measurements average over sites. A weaker check of sites, mostly against images of nitride alloys, passed with 9 of 10: in eight cases in GaN, AlN and diamond (four from one experiment) r²SCAN puts the solute on the observed side of the core, as its size alone would, and in GaN it picks the dislocation that gathers more Al, but not the one that gathers more Mg. Binding energies in other hosts, and the charge levels, are unchecked. In 15 repeats, a cell with 1.8 times the atoms changed r²SCAN's binding by 0.025 eV (3%) on average, and by up to 0.08 eV (20%) for a charged dopant in GaAs. In 5, a longer line changed it by 0.016 eV (1%) on average. In 29 random cases, two searches from different seeds, one twice as wide and neither with exchanges of atoms, gave main values within 0.05 eV in 25. For a vacancy and an interstitial in SiC they differed by 0.6 and 0.7 eV (19 and 66%). In 6 cases the energy at some charge differed by over 0.1 eV, so the other charges and the levels are less sure. On 67 bindings in 14 semiconductors, r²SCAN in VASP differed by 0.024 eV (2%) on average, and at most by 0.18 eV (43%), for Cu in InP. That leaves out five in which VASP ended in another spin state, and those in which it gave no value. In 58 tests of r²SCAN, PBEsol and RPBE on small cells, these settings gave forces within 0.5% of those at 600 eV with the default cores.", "doubts": ["Some of these results are doubtful; see the notes after them."], "charge": {"at_the_core": 2, "in_the_perfect_crystal": 0}, "binding_energy_eV": {"r²SCAN": 3.97, "HSE06": 4.08, "dielectric-dependent r²SCAN hybrid": 4.11}, "agreement": "All find attraction. They span 0.14 eV, or 3% of their mean size.", "by_charge": {"+2": {"r²SCAN at the core": "3 Si at 1.81–1.84 Å, 0.0 μB", "r²SCAN in the perfect crystal": "leaves holes in a band"}, "+1": {"r²SCAN at the core": "3 Si at 1.81–1.83 Å, 1.0 μB", "r²SCAN in the perfect crystal": "1 C + 2 Si at 1.40–1.75 Å, 1.0 μB", "binding_eV": {"r²SCAN": 4.68, "HSE06": 4.57}}, "0": {"r²SCAN at the core": "3 Si at 1.81–1.83 Å, 0.0 μB, and metastable, as freeing carriers to a band gains 0.07 eV", "r²SCAN in the perfect crystal": "1 C + 1 Si at 1.40–1.58 Å, 0.0 μB"}, "−1": {"r²SCAN at the core": "2 Si at 1.68–1.71 Å, 1.0 μB, and metastable, as freeing carriers to a band gains 0.10 eV", "r²SCAN in the perfect crystal": "4 Si + 1 C at 1.78–2.16 Å, 1.0 μB, and metastable, as freeing carriers to a band gains 1.57 eV"}, "−2": {"r²SCAN at the core": "2 Si at 1.75 Å, 0.0 μB", "r²SCAN in the perfect crystal": "4 Si at 1.79 Å, 0.0 μB, and metastable, as freeing carriers to a band gains 0.49 eV"}}, "charge_levels": {"about": "Transitions between the charges that count, in eV above the perfect crystal's valence edge, so with no shallow, hydrogen-like ones. HSE06 has only the charges that r²SCAN makes stable, or nearly so, in or near its gap, at the core or in the crystal. The core's are given only within the window in which the clean core stays neutral, as judged by the clean array's bands and by opening a bond to trap two carriers.", "r²SCAN": {"crystal's_gap": 1.72, "in_the_perfect_crystal": {"+1/0": 0.09}, "window": [0.49, 1.72], "at_the_core": {"+2/+1": 0.92}, "binding_eV_with_the_Fermi_level_at_the_window's_ends": [4.71, 3.06]}, "HSE06": {"crystal's_gap": 2.23, "in_the_perfect_crystal": {"+1/0": 0.41}, "window": [0.53, 2.23], "at_the_core": {"+2/+1": 1.33, "+1/−2": 2.14}, "binding_eV_with_the_Fermi_level_at_the_window's_ends": [5.25, 3.02]}}, "by_place": {"about": "r²SCAN's binding at each unlike place that it relaxed, with the charge 0 there and in the perfect crystal.", "columns": ["x from the core's middle (Å)", "y", "the clean site's volume (% over the crystal's)", "nearest atoms", "binding (eV)"], "rows": [[-0.2, -0.5, 1.1, "3 Si at 1.81–1.83 Å", 2.98], [-0.1, -0.6, 1.1, "3 Si at 1.75–1.95 Å", 2.9], [0.0, 0.0, 2.8, "2 Si at 1.65–1.68 Å", 2.67], [-0.5, -0.4, 2.6, "2 Si at 1.65–1.70 Å", 2.64], [-0.2, -0.5, 1.1, "3 Si at 1.80–1.85 Å", 2.64], [0.5, 1.8, 6.3, "1 C + 1 Si at 1.44–1.63 Å", 2.33], [-0.4, 0.0, 3.4, "1 C + 1 Si at 1.47–1.61 Å", 2.13], [0.0, -0.3, 2.9, "1 C + 1 Si at 1.49–1.71 Å", 1.88]]}, "structures_in_r²SCAN": {"about": "Of the main states. Atoms are given in Å from the guest, with z along the line, and at the core y normal to {111}. The crystal's nearest neighbours are 1.89 Å apart. An interstitial's clean site is the six nearest atoms of the clean cell. A Löwdin charge depends on its basis, and suits only a comparison of the two places.", "clean_core": {"period_ang": 6.16, "in_6.16_ang_of_line": {"rings_of_3_4_5_or_7_atoms": {"5": 3}, "atoms_without_their_four_usual_neighbours": {"C bonded to 1 C and 3 Si": 2}}, "shortest_and_longest_bonds_ang": {"Si–C": [1.81, 1.98], "C–C": [1.74, 1.74]}, "least_and_greatest_bond_angle_deg": [89, 128]}, "at_the_core": {"ang_from_the_core's_middle": 0.6, "side": "the extra half-plane's (compressed)", "clean_site's_Voronoi_volume_percent_over_the_crystal's": 1.1, "electron's_potential_energy_at_the_clean_site_over_the_far_atoms'_eV": -0.24, "nearest_atoms": "3 Si at 1.81–1.84 Å", "host_atoms_that_moved_over_0.3_bonds": 4, "Lowdin_charge_e": -0.73, "moment_added_to_the_cell_muB": 0.0, "charge_correction_eV": 0.37, "atoms": ["O 0.00 0.00 0.00", "Si -1.60 0.79 0.27", "Si 0.01 -1.82 -0.01", "Si 1.64 0.78 -0.30", "C -2.49 0.14 -1.21", "C 2.46 0.14 1.28", "C 0.87 -2.36 1.51", "C 0.86 -2.32 -1.59", "C -1.73 -2.38 0.11", "C -1.33 2.63 0.63", "C 1.41 2.61 -0.58", "C -2.53 0.13 1.68", "C 2.51 0.16 -1.82", "Si -1.61 0.80 -2.65", "Si 1.60 0.76 2.86"]}, "in_the_perfect_crystal": {"nearest_atoms": "1 C + 1 Si at 1.40–1.58 Å", "host_atoms_that_moved_over_0.3_bonds": 0, "Lowdin_charge_e": -0.58, "moment_added_to_the_cell_muB": 0.0, "relaxation_volume_from_the_cell's_pressure_ang3": 10.3, "atoms": ["O 0.00 0.00 0.00", "C -0.25 1.31 -0.43", "Si -0.23 -1.51 -0.40", "Si 1.58 1.62 -0.42", "Si -1.16 1.62 1.16", "C 0.68 -1.90 1.19", "C -2.05 -1.79 -0.43", "C 0.65 -1.79 -1.99", "C 2.40 0.84 1.11", "C -0.24 0.84 2.64", "Si -1.16 1.55 -2.01", "Si 2.40 -1.09 1.12", "Si -0.23 -1.09 2.64", "C 2.40 0.83 -1.94", "C -2.88 0.83 1.11", "Si -2.88 -1.07 1.11", "Si 2.41 -1.07 -1.94"]}}, "notes_on_the_results": {"doubts": ["Atoms over two bonds from the defect moved by up to 1.3 Å, so the core has shifted or been rebuilt, and the value holds for one defect in each 12 Å of line."]}, "run_times": ["r²SCAN relaxation of the host alone in the dipole's cell, with a search for lower electronic states, in our DFT code (576 atoms): 290 s on 16 vCPUs (AMD EPYC).", "a search of a defect's sites and shapes, with the learned potential PET-MAD, 2 runs (576 atoms): 447 to 459 s each on 16 vCPUs (AMD EPYC, Intel Xeon).", "r²SCAN relaxation of the defect in the dipole's cell, with a search for lower electronic states, in our DFT code, 26 runs (577 atoms): 19 to 95 s each on one H100.", "relaxations with a learned potential, and not DFT, 17 runs (577 atoms): 7 to 31 s each on one shared H100.", "r²SCAN relaxation of the host after the guest has left, in the dipole's cell, with a search for lower electronic states, in our DFT code, 8 runs (576 atoms): 19 to 27 s each on one H100.", "HSE06 single point of the defect in the dipole's cell, with a search for lower electronic states, in our DFT code, 5 runs (577 atoms): 30 to 33 s each on one H100.", "HSE06 single point of the host alone in the dipole's cell, with a search for lower electronic states, in our DFT code (576 atoms): 27 s on one H200.", "r²SCAN relaxation of carriers that the clean core traps, in the dipole's cell, with a search for lower electronic states, in our DFT code, 2 runs (576 atoms): 24 to 25 s each on one H100.", "HSE06 single point of carriers that the clean core traps, in the dipole's cell, with a search for lower electronic states, in our DFT code (576 atoms): 36 s on one H100.", "dielectric-dependent r²SCAN hybrid single point of the defect in the dipole's cell, with a search for lower electronic states, in our DFT code (577 atoms): 40 s on one H100.", "dielectric-dependent r²SCAN hybrid single point of the host alone in the dipole's cell, with a search for lower electronic states, in our DFT code (576 atoms): 38 s on one H200.", "r²SCAN relaxation of the host alone in the perfect supercell, with a search for lower electronic states, in our DFT code (576 atoms): 245 s on 16 vCPUs (AMD EPYC).", "r²SCAN relaxation of the defect in the perfect supercell, with a search for lower electronic states, in our DFT code, 15 runs (577 atoms): 19 to 80 s each on one H100.", "HSE06 single point of the defect in the perfect supercell, with a search for lower electronic states, in our DFT code, 3 runs (577 atoms): 31 to 33 s each on one H100.", "HSE06 single point of the host alone in the perfect supercell, with a search for lower electronic states, in our DFT code (576 atoms): 29 s on one H200.", "dielectric-dependent r²SCAN hybrid single point of the defect in the perfect supercell, with a search for lower electronic states, in our DFT code (577 atoms): 41 s on one H100.", "dielectric-dependent r²SCAN hybrid single point of the host alone in the perfect supercell, with a search for lower electronic states, in our DFT code (576 atoms): 36 s on one H200."]}